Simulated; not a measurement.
{"formula": "Ba5I2O12", "space_group": "Pnma", "property": "band gap", "method": {"name": "HSE06, without phonons or spin–orbit coupling, but for the values that name the coupling", "program": "dft", "known_error": "In our tests on crystals other than halides to which it gave 4 to 6 eV, HSE06 missed 14 measured band gaps by 0.4 eV on average, nearly always too narrow, and 28 edges of absorption by as much, either way."}, "notes": ["The change that spin–orbit coupling makes to the gap is from HSE06 made self-consistent with it.", "Coordinates of k are in the reciprocal axes of the conventional cell."], "structure": {"cell": {"a": 19.851, "b": 5.904, "c": 10.619}, "sites": [["Ba", "4c", 0.0478, 0.25, 0.0885], ["Ba", "4c", 0.1403, 0.25, 0.3842], ["Ba", "4c", 0.1996, 0.25, 0.7413], ["Ba", "4c", 0.3421, 0.25, 0.4775], ["Ba", "4c", 0.4273, 0.25, 0.0929], ["I", "4c", 0.0135, 0.25, 0.7497], ["I", "4c", 0.2391, 0.25, 0.1028], ["O", "4c", 0.0762, 0.25, 0.6143], ["O", "4c", 0.1728, 0.25, 0.9773], ["O", "4c", 0.3039, 0.25, 0.2339], ["O", "4c", 0.4556, 0.25, 0.6072], ["O", "8d", 0.0364, 0.5216, 0.3323], ["O", "8d", 0.064, 0.019, 0.8302], ["O", "8d", 0.1892, 0.0233, 0.1855], ["O", "8d", 0.212, 0.5228, 0.5191]], "relaxed_in": "r²SCAN", "starting_structure": "a calculated one from the Materials Project"}, "values": {"band_gap_eV": 4.61, "gap_type": "direct", "valence_top_at": "Γ", "conduction_bottom_at": "Γ", "least_direct_gap_eV": 4.61, "band_gap_with_spin_orbit_eV": 4.62, "least_direct_gap_with_spin_orbit_eV": 4.62}, "ground_state": {"method": "r²SCAN", "program": "dft", "energy_above_hull_meV_per_atom": 0, "band_gap_eV": 3.5, "band_gap_with_spin_orbit_eV": 3.51, "magnetic_order": "none"}, "notes_on_the_results": {"notes": ["The valence bands are as high at a point near k = (0, 0, 0.33), to within 0.01 eV."]}, "run_times": {"this_property": ["HSE06 single point with band energies (76 atoms, 6 k-points, bands at 1 k-point): 73 s on 32 vCPUs (Intel Xeon).", "HSE06+SOC single point with band energies (76 atoms, 6 k-points, bands at 1 k-point): 12 min on 32 vCPUs (Intel Xeon).", "Together these used 7.0 vCPU-hours."]}}